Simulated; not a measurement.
{"formula": "NiSnTeO6", "space_group": "P-31c", "property": "magnetic ordering temperature, exchange couplings and magnons", "method": {"name": "r²SCAN+U (U = 2.4 eV on Ni) fit to collinear orders' energies, with a classical Monte Carlo", "program": "The DFT code and UppASD 6.0.2", "known_error": "On oxides and fluorides with a U it was mostly too low, and came within a quarter of the measured ordering temperature for 7 of 9 in our first test but only 1 of 11 in a second, where it gave 0.1 to 2 times the measured one, and it was far too high for a ferromagnetic iodide."}, "notes": ["These values belong to the calculated collinear order, which may well not be the real one, and another order would have others.", "The couplings are from the energies of collinear orders, with the relaxed crystal held. 11 runs were made, in cells of up to 36 atoms. The k-meshes have 24 to 48 points.", "The Curie–Weiss temperature is much rougher than an ordering temperature, and can have the wrong sign where couplings compete.", "A coupling's neighbours are the number of such pairs that an atom of its first site has, on average.", "With the same couplings, quantum spins S would have mean-field and Curie–Weiss temperatures (S + 1)/S times as large as these classical ones.", "With a U the couplings and magnons may still be too strong. Classical spins order too low, which can hide that in the temperature.", "The values leave out spin–orbit coupling.", "The remaining notes are on the crystal's structure and ground state.", "In our tests on oxides of divalent Mn or Ni, the gap in r²SCAN with a U was mostly too narrow, by up to 1.8 eV.", "r²SCAN+U can choose the wrong magnetic order, or give one to a crystal that really has none."], "caution": "Some of these results are doubtful; see the notes after them.", "values": {"neel_temperature_K": 15, "mean_field_temperature_K": 21, "curie_weiss_temperature_K": -20, "model_keeps_the_order": null, "magnon_bandwidth_meV": null, "mean_spins_with_what_they_induce_μB": {"Ni": 2.0}, "chief_couplings": [{"pair": "Ni–Ni", "distance_Å": 4.42, "neighbours": 2, "spins": "opposed", "J_meV": 0.07}, {"pair": "Ni–Ni", "distance_Å": 5.2, "neighbours": 6, "spins": "parallel", "J_meV": 0.02}, {"pair": "Ni–Ni", "distance_Å": 6.82, "neighbours": 6, "spins": "opposed", "J_meV": -0.89}]}, "structure": {"cell": {"a": 5.196, "c": 8.834}, "sites": [["Ni", "2b", 0, 0, 0], ["Sn", "2c", "1/3", "2/3", 0.25], ["Te", "2d", "2/3", "1/3", 0.25], ["O", "12i", -0.0189, 0.3392, 0.13]], "relaxed_in": "r²SCAN+U (U = 2.4 eV on Ni)", "starting_structure": "a guess, made by putting other elements into a known structure and scaling its cell"}, "ground_state": {"method": "r²SCAN+U", "program": "dft", "energy_above_hull_meV_per_atom": 94, "magnetic_order": "antiferromagnetic"}, "notes_on_the_results": {"notes": ["They are fitted to E = −Σ J e·e over pairs of unit vectors, so a positive J favours parallel spins. There are 4 couplings, out to 8.8 Å, which take in those of longer bonds. Of the couplings, 1 is too small to tell from none, and taken as none. The fit has no separate term for one bond within that reach, at 6.82 Å, so its coupling is either missing or taken in by others. The fit misses the energies by 0.02 meV per spin, where those energies span 5.2 meV per spin.", "All of one atom's couplings add up to: Ni +5.35 meV. In such a sum each counts as positive where it favours this order. In the model, parallel spins lie 5.2 meV per spin above this order, with the structure held.", "Cooled in UppASD, the model ends in a spiral or canted state, 0.01 meV per spin below this order. That gain is 0.5% of the cooled state's energy. In that state the Ni–Ni pairs at 4.42 Å that are opposed in this order have a mean cosine of +0.50, and the Ni–Ni pairs at 5.20 Å that are parallel in this order have a mean cosine of −0.50. The gain is under twice what the fit misses its own energies by, so it doesn't show which state is really lower.", "In a classical Monte Carlo (UppASD) the cooled state orders at 15 K, against 21 K in mean field. That state isn't the collinear order that was calculated, but is nearly level with it and has no net moment either, so its temperatures are taken for the crystal's.", "The remaining notes are on the crystal's structure and ground state.", "The crystal lies 94 meV per atom above another structure of this formula, one built by analogy with a form of NiPtTeO₆, in space group P4_2nm."]}, "run_times": {"this_property": ["r²SCAN+U single point, 2 runs (18 atoms, 48 k-points, spin-polarised): 14 to 15 s each on 4 vCPUs (AMD EPYC).", "r²SCAN+U single point, 9 runs (36 atoms, spin-polarised): from 13 s to 17 s (both of those: 24 k-points) on 16 vCPUs (AMD EPYC), summing to 2.1 min.", "UppASD, classical Heisenberg Monte Carlo temperature scan with the model's ground state (2 spins and 14 couplings per cell, supercells of some thousands of spins): 35 s on 16 vCPUs (AMD EPYC).", "Together these used 46 vCPU-minutes."]}}